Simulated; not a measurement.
{"formula": "ScCoCuSi2", "space_group": "I-4m2", "property": "magnetic ground state among collinear orders", "method": {"name": "r²SCAN", "program": "dft", "known_error": "On metals of V to Ni other than oxides and halides in our tests, it told rightly whether a magnet has a net moment or is an antiferromagnet in 82 of 96, made strong magnets' net moments 14% too large on average, and gave moments to 13 of 22 that have no magnetic order. Its competing phases and elements may have used any of our builds. Put on one zero, their energies agreed within 0.13 meV per atom in nine of ten, but about one magnetic run in fifty ended in another state."}, "notes": ["The moments are spins alone, and a site's is that within a sphere whose radius is about 0.4 of its atom's shortest bond.", "The polarisation is averaged over about 0.1 eV.", "Moments that are too large can reverse the polarisation's sign, as they do in iron.", "r²SCAN puts the magnetic metals Cr, Fe and Co too low in energy beside many of their compounds, so one that has been made can seem unstable, most of all where that element is among its competing phases.", "In our tests r²SCAN made most magnetic metals' net moments too large, a few by over half. A weak moment can be several times too large, and even a large one may not be real."], "caution": "Some of these results are doubtful; see the notes after them.", "values": {"magnetic_order": "ferromagnetic", "kind_of_order_is_decided_in_this_method": true, "net_moment_μB_per_formula_unit": 1.34, "magnetisation_T": 0.22, "site_moments_μB": {"Sc": 0.07, "Co": 1.17, "Cu": 0.08}, "spin_polarisation_at_fermi_level_percent": 0, "list_of_orders": [{"order": "parallel spins", "energy_meV_per_magnetic_atom": 0}, {"order": "spins opposed in none of the Co–Co pairs at 3.78 Å and all at 5.61 Å", "energy_meV_per_magnetic_atom": 11.3}, {"order": "spins opposed in all of the Co–Co pairs at 3.78 Å and half at 5.61 Å", "energy_meV_per_magnetic_atom": 17.7}, {"order": "spins opposed in 1/4 of the Co–Co pairs at 3.78 Å and 1/4 at 5.61 Å", "energy_meV_per_magnetic_atom": 38}]}, "structure": {"cell": {"a": 3.778, "c": 9.868}, "sites": [["Sc", "2a", 0, 0, 0], ["Co", "2c", 0, 0.5, 0.25], ["Cu", "2d", 0, 0.5, 0.75], ["Si", "4e", 0, 0, 0.3829]], "relaxed_in": "r²SCAN", "starting_structure": "a calculated one from the Alexandria database"}, "ground_state": {"method": "r²SCAN", "program": "dft", "energy_above_hull_meV_per_atom": 60}, "notes_on_the_results": {"notes": ["By their coarse meshes of k-points, the list's energies can be several meV off.", "This is the lowest state found from six collinear starts. The list's distances and energies, per Co, are from rougher runs with fewer k-points, on the structure relaxed from parallel spins. With the two compared states relaxed and with the full k-points, the best other state lies 11.5 meV per Co higher. The list leaves out further states, from +82 up."]}}